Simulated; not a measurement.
{"material": "amorphous Sb₄₂Se₃₅Te₂₃", "nominal_atomic_percent": {"Sb": 42.0, "Se": 35.0, "Te": 23.0}, "how_its_cells_were_made": "A learned potential (a NEP) cooled 6 melts of about 100 atoms (starting temperature 1200 K) at 0.7 to 2.1 K/ps, under 0.3 GPa, and another, PET-MAD, annealed them. VASP, in r²SCAN+rVV10 without spin, then relaxed each glass's atoms and volume at 0 K. The melts were cooled under a load, which was chosen to bring six trial glasses near their measured densities. So fast a quench leaves more disorder than a real glass has, and the composition may really crystallise or unmix.", "cell": "Number 4 of 6. One cell's values scatter about the glass's.", "atoms_in_the_cell": {"Sb": 42, "Se": 35, "Te": 23}, "structure": {"method": "A learned potential's quench, last relaxed in r²SCAN+rVV10 by our DFT code.", "cubic_cell_side_angstrom": 14.802, "positions_angstrom": {"Sb": [[8.32, 8.13, 6.21], [1.77, 13.96, 10.58], [13.25, 14.37, 1.29], [6.05, 14.45, 5.95], [10.86, 4.77, 4.97], [12.95, 5.18, 8.99], [8.35, 3.46, 5.74], [3.5, 8.21, 14.64], [8.57, 14.22, 7.38], [5.73, 13.86, 9.99], [5.61, 9.96, 11.63], [9.64, 1.84, 13.7], [2.05, 1.65, 0.66], [13.76, 10.59, 5.98], [14.8, 8.84, 13.25], [9.32, 10.14, 9.57], [0.62, 6.23, 4.84], [10.31, 6.28, 9.58], [12.1, 10.18, 2.0], [5.38, 6.56, 9.61], [3.27, 4.92, 12.36], [13.82, 0.25, 5.21], [8.64, 12.8, 14.13], [12.04, 8.38, 4.28], [2.92, 8.87, 2.73], [4.76, 5.84, 4.93], [1.38, 12.27, 3.21], [2.22, 2.43, 4.07], [7.02, 5.08, 12.81], [3.85, 9.26, 6.84], [0.48, 2.75, 11.27], [10.46, 1.82, 9.87], [5.8, 0.76, 13.09], [6.71, 8.51, 1.14], [1.69, 2.25, 7.7], [14.29, 9.59, 9.53], [10.07, 12.61, 4.07], [12.11, 13.17, 11.36], [7.04, 0.33, 2.03], [9.74, 9.17, 13.89], [10.19, 3.05, 2.68], [1.89, 12.63, 7.95]], "Se": [[11.24, 3.42, 7.92], [8.85, 14.63, 12.17], [5.23, 8.4, 4.22], [3.99, 1.46, 2.35], [4.91, 5.3, 14.37], [3.83, 0.74, 9.47], [5.77, 10.3, 14.24], [7.13, 2.44, 14.61], [9.53, 3.53, 11.6], [14.04, 8.24, 7.3], [3.33, 1.67, 13.25], [8.13, 1.61, 8.71], [1.64, 14.8, 5.28], [10.28, 10.83, 5.88], [2.29, 10.12, 13.34], [9.48, 14.49, 1.2], [14.08, 12.46, 7.87], [3.68, 11.32, 2.34], [8.37, 6.96, 14.74], [13.67, 1.58, 2.92], [14.73, 7.49, 10.96], [1.69, 4.2, 9.45], [7.23, 7.34, 11.35], [14.59, 0.76, 9.71], [11.86, 8.24, 0.29], [13.22, 12.85, 3.92], [13.0, 3.97, 11.26], [4.36, 12.46, 11.68], [3.44, 7.27, 11.19], [7.88, 11.34, 11.36], [1.47, 10.55, 5.35], [5.95, 8.98, 8.49], [5.74, 13.76, 0.22], [10.62, 7.74, 7.43], [11.01, 12.07, 9.23]], "Te": [[14.58, 3.67, 5.92], [1.16, 6.52, 14.49], [8.76, 10.36, 1.74], [11.16, 8.59, 11.15], [10.26, 0.4, 5.34], [7.5, 3.88, 3.04], [3.06, 6.53, 7.11], [0.1, 10.24, 1.53], [11.38, 11.92, 13.77], [7.23, 5.64, 7.11], [2.35, 10.12, 9.28], [13.05, 1.35, 13.71], [14.55, 11.9, 11.86], [5.47, 3.65, 10.87], [2.59, 5.39, 2.97], [10.73, 4.7, 0.44], [1.14, 13.77, 0.44], [9.53, 7.03, 3.74], [13.32, 3.82, 0.14], [7.04, 12.74, 3.91], [13.36, 6.25, 2.88], [5.56, 12.21, 7.62], [4.06, 2.96, 6.16]]}}, "density": {"method": "The volume that VASP's r²SCAN+rVV10 gave after the learned potential's quench.", "known_error": "It was about 4% under the measured density in 32 chalcogenide glasses and films.", "g_per_cm3": 5.54}, "thermal_conductivity": {"method": "Calculated by the harmonic theory of Allen and Feldman, in r²SCAN+rVV10 without spin, by our plane-wave PAW DFT code. That relaxed the cell's atoms again at its volume, to 0.003 eV/Å, and found its force constants by perturbation theory, at 300 eV and Γ. They were interpolated to 4×4×4 wavevectors, with the long-ranged forces of the Born charges. A mode's diffusivity sums its couplings to the others by the heat flux, and we gave that sum's delta function a Gaussian's standard deviation of 0.3 meV, which is four spacings of the lower half of the modes. The modes have Bose–Einstein statistics, and the structure is frozen at every temperature. Anharmonicity, the long free paths of sound waves, any electrons' heat and a film's interfaces are left out.", "known_error": "It usually reads low, and it failed its check on changes. For about 35 chalcogenide glasses and films at room temperature, it gave a median of about 0.75 of the measured value, and 0.6 to 1.15 for eight in ten. Most bulk selenides read about 0.7, as did Ge₂Sb₂Te₅, the best-measured film, while one laboratory's films and two Te-rich glasses mostly read high. It followed the changes among bulk Ge–Ga–Se glasses, but among like tellurides it did worse than assuming none. Other temperatures are unchecked, and many such glasses soften or crystallise below 600 K.", "at_300_k_w_per_m_k": 0.167, "along_x_y_and_z_at_300_k_w_per_m_k": [0.153, 0.175, 0.171], "by_temperature_w_per_m_k": {"100 K": 0.152, "150 K": 0.161, "200 K": 0.164, "250 K": 0.166, "300 K": 0.167, "400 K": 0.167, "500 K": 0.168, "600 K": 0.168}}, "dielectric_response": {"method": "Perturbation theory in r²SCAN+rVV10 by our DFT code, on one shifted k-point, with the ions' part from the harmonic modes at Γ. One soft mode can dominate that part in a cell.", "known_error": "These weren't checked against measurements, and defect levels in a quenched cell's gap can inflate them. In 99 chalcogenide cells the electronic constant was a median 6% above that of a method in VASP, and the static one 9%. In this cell, the program warned that the k-points may be too few for this response.", "electronic_dielectric_constant": 14.3, "static_dielectric_constant": 32.1, "mean_born_charges_e": {"Sb": 3.11, "Se": -2.54, "Te": -1.81}}, "notes_on_the_results": {"remarks": ["1 of the 6 melts showed Bragg peaks at first, and ended amorphous only when cooled again, faster."]}, "run_times": ["r²SCAN+rVV10 relaxation, perturbation theory with a field and Allen–Feldman sums in our DFT code (100 atoms): 2,813 s on 16 vCPUs (AMD EPYC)."]}